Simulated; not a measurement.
{"formula": "SrLaSeS", "space_group": "R3m", "property": "orbital make-up of the electronic states", "method": {"name": "r²SCAN+rVV10, with Löwdin's projections of the states", "program": "our DFT code", "known_error": "In our tests on 61 crystals, our DFT code and VASP agreed within 0.05 eV on a centre and 1 point on a share nine times in ten, but another choice of orbitals often changes a share by 10 to 60% of itself, and typically moves a centre by 0.1 eV, or by 0.3 for an early metal's d and 0.7 for a metal's p."}, "notes": ["Our DFT code projects the states on free atoms' orbitals, made orthogonal by Löwdin's method, and our own script averages over energy, so counts and shares are approximate.", "A shell's centre is the mean energy of the middle 80% of its filled states, over all its element's atoms, and its marks are the means around their 10% and 90% points. Its count includes its share of the bonds, so a formally empty shell has one too.", "Energies are from the Fermi level, and states are counted down to −12 eV, or −17 for La 5d, Se 4p and S 3p. A shell may have gaps between its marks, so its centre is a mean and needn't be a level. Weight in a distant band can pull a mark far out, and the centre too.", "Densities of states are of both spins, and are converged to about 5%, except beside narrow peaks and in dips. Those at the Fermi level are averaged over about 0.1 eV, so beside a steep edge they take in its tail.", "The rest of the states lies in shells that aren't named, such as most elements' outer s, or in no orbital, as between the atoms. Most metals' empty p shells aren't projected on, so their neighbours' counts and shares take in part of that weight.", "The empty d shell of Sr is projected on for the shares, and not for the counts.", "The d shells of Sr and La are wide enough to take in part of the neighbours' states, so their weight in the filled states and at the Fermi level can be too high.", "The f shell of La is empty in the free atom, so its count is mixed in from other states, and its weight in the filled states and at the Fermi level depends much on the projection.", "These states are calculated without spin–orbit coupling, which would split Se 4p."], "values": {"filled_shells": {"La 5d": {"electrons_per_atom": 2.1, "centre_eV": null, "lower_mark_eV": null, "upper_mark_eV": -0.2}, "La 4f": {"electrons_per_atom": 0.2, "centre_eV": -2.96, "lower_mark_eV": -4.7, "upper_mark_eV": -0.1}, "Se 4p": {"electrons_per_atom": 4.9, "centre_eV": -4.14, "lower_mark_eV": -5.1, "upper_mark_eV": -3.6}, "S 3p": {"electrons_per_atom": 4.9, "centre_eV": -4.51, "lower_mark_eV": -5.3, "upper_mark_eV": -3.8}}, "states_at_the_fermi_level_per_eV_per_atom": 0.43, "mean_states_per_eV_per_atom_in_ranges_from_the_fermi_level": {"−1.5 to 0 eV": 0.17, "−0.3 to 0 eV": 0.38, "0 to 0.3 eV": 0.44, "0 to 1.5 eV": 1.26}, "shares_at_the_fermi_level_percent": {"La 5d": 60, "Sr 4d": 19, "La 4f": 9, "Se 4p": 4, "S 3p": 3, "the rest": 5}, "states_at_the_fermi_level_per_eV_per_atom_of_its_element": {"Sr 4d": 0.32, "La 5d": 1.02, "La 4f": 0.16, "Se 4p": 0.066, "S 3p": 0.059}}, "structure": {"cell": {"a": 4.238, "c": 21.191}, "sites": [["Sr", "3a", 0, 0, 0], ["La", "3a", 0, 0, 0.4929], ["Se", "3a", 0, 0, 0.2454], ["S", "3a", 0, 0, 0.7475]], "relaxed_in": "r²SCAN+rVV10", "starting_structure": "a calculated one from the Alexandria database"}, "ground_state": {"method": "r²SCAN+rVV10", "program": "our DFT code", "energy_above_hull_meV_per_atom": 76, "magnetic_order": "none"}, "notes_on_the_results": {"notes": ["Part of La 5d lies far down, among the s bands, which pull its lower mark down to −10.2 eV, and can pull its centre too, which comes out at −3.56 eV, so neither is given as a value.", "Within 1.5 eV of the Fermi level the density of states, per eV and atom and averaged over about 0.1 eV, is highest (5.80) at the upper end of that range. Unaveraged, it is under 0.002, as in a gap or a very light band, from about −3.13 to −1.18 eV."]}, "run_times": {"this_property": ["Our DFT code, r²SCAN+rVV10 single point with density of states, 2 runs (4 atoms, 10×10×10 k-mesh, 18×18×18 k-mesh for the density of states): 22 to 30 s each on 16 vCPUs.", "Of these, the runs added for the analysis of the shells (methods run: r²SCAN+rVV10) used 8.0 vCPU-minutes.", "Of these, the runs added for the analysis of the Fermi level (methods run: r²SCAN+rVV10) used 5.9 vCPU-minutes.", "A calculation may also rest on runs that weren't added for it."]}}